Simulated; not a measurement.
{"formula": "AgPtF6", "space_group": "C2/c", "property": "refractive index and optical absorption", "method": {"name": "r²SCAN by independent particles, moved to HSE06's gap, without excitons, local fields, phonons or spin–orbit coupling", "program": "dft", "known_error": "We have no test on magnets, and in our tests on 54 other crystals with direct gaps over 1.2 eV, it missed the refractive index measured below the gap by 3% on average."}, "notes": ["The onsets share the error of HSE06's gap. We have no test on such magnets, and in our tests on 44 magnetic insulators of 3d metals HSE06 missed the measured gap by 0.7 eV on average.", "The remaining notes are on the crystal's structure and ground state.", "r²SCAN can choose the wrong magnetic order, or give one to a crystal that really has none."], "caution": "Some of these results are doubtful; see the notes after them.", "structure": {"cell": {"a": 4.937, "b": 8.84, "c": 9.95, "beta": 95.88}, "sites": [["Ag", "4e", 0, 0.3196, 0.25], ["Pt", "4a", 0, 0, 0], ["F", "8f", 0.1266, 0.1581, 0.8881], ["F", "8f", 0.1639, 0.1459, 0.3872], ["F", "8f", 0.1661, 0.4964, 0.88]], "relaxed_in": "r²SCAN", "starting_structure": "a calculated one from the Alexandria database"}, "values": {"refractive_index_at_long_wavelengths": 2.28, "electronic_permittivity": 5.27, "refractive_index_at_589_nm": 2.71, "refractive_index_at_589_nm_by_polarisation": {"along b": 2.83, "along a": 2.15, "perpendicular to the ab plane": 3.21}, "birefringence_at_long_wavelengths": 0.645, "birefringence_at_589_nm": 1.058, "abbe_number": null, "onset_of_direct_absorption_at_1_per_μm_eV": 1.62, "onset_above_band_gap_eV": 0.06, "onset_of_direct_absorption_at_10_per_μm_eV": 1.73, "direct_absorption_at_589_nm_per_μm": 41, "efficiency_of_an_ideal_solar_cell_0.5_μm_thick_by_direct_absorption_percent": 28.7}, "ground_state": {"method": "r²SCAN", "program": "dft", "energy_above_hull_meV_per_atom": 8, "magnetic_order": "antiferromagnetic", "kind_of_order_is_decided_in_this_method": false}, "notes_on_the_results": {"notes": ["Every transition is moved up by 1.40 eV, which makes the least direct gap 1.62 eV, as in HSE06. The band gap in HSE06 is 1.56 eV, and without phonons nothing is absorbed between the two.", "The transition across r²SCAN's least direct gap is weak: its Kane energy 2|p|²/m is 0.03 eV, as a mean over polarisations. No transition at that point up to 3.0 eV higher has a mean Kane energy of 1 eV.", "The polarisations' onsets lie close together: their spread, from where one reaches 1 per μm to where all do, is 0.07 eV.", "Up to 9 eV, the mean ε₂, smoothed by 0.1 eV, has peaks of 8.8 at 2.0 eV, 0.62 at 3.5 eV, 2.5 at 4.9 eV and 1.9 at 6.6 eV.", "Light of 589 nm lies above the direct gap, so the index there is the real part of a complex one, which we haven't tested and which can change fast with the wavelength. The mean index doesn't rise from 656 nm to 486, where it is 3.19 and 1.25, so it has no Abbe number.", "The mean indices, the absorption, its onsets and the efficiency are from n and k averaged over the three principal polarisations, whose permittivities are the eigenvalues of the complex tensor. The electronic permittivity is the mean of those eigenvalues in the static limit, and so needn't be the mean index squared. At 589 nm the three polarisations have indices of 1.81, 2.83 and 3.51, and coefficients 4πk/λ of 6.9, 54 and 60 per μm. The principal polarisations aren't all linear here, so their indices differ from those of linear ones, which give the birefringence. Where the polarisations differ much, a real film or powder can be far from their mean, depending on its grains' size and orientation.", "Sunlight (AM1.5G) offers 26.9 mA/cm² above the band gap of 1.56 eV, of which a film 500 nm thick on a mirror, with no reflection at its front, absorbs 24.8 by direct transitions. With only the radiative loss of a perfect absorber with that gap, a film's efficiency would be 28.7%. That is as uncertain as the absorption near the edge.", "The shift exceeds the gap that it corrects, so the strength of the absorption near the edge is uncertain. Where that absorption is strong, the index is uncertain too, even at long wavelengths. In a magnet one shift for all transitions is crude, and those within an ion's own shell, which colour many such crystals, are missing. If p, d or f levels of Pt form a band edge, spin–orbit coupling mixes them, which can brighten a weak or forbidden transition, though not one that parity forbids.", "The remaining notes are on the crystal's structure and ground state.", "The crystal's relaxation began in space group P-31c with 16 atoms in the primitive cell, and didn't keep that symmetry.", "The crystal lies 8 meV per atom above another structure of this formula, one built by analogy with a form of CuPtF₆, in space group P-1.", "The magnetic order is undecided, since the states that were compared may fill their orbitals differently.", "Against the structure on which the magnetic orders were first compared, the lowest one's relaxation strains the crystal by up to 6.1% and shifts atoms by up to 0.16 Å.", "The ground state's band edges weren't searched for again with spin–orbit coupling, so its gap with that may be too wide.", "Without a U, the gap in r²SCAN of a compound with moments on an open d shell can be several times too narrow."]}, "run_times": {"this_property": ["HSE06 single point with band energies (32 atoms, 20 k-points, bands at 8 k-points, spin-polarised): 60 s on 16 vCPUs (AMD EPYC).", "r²SCAN single point with independent-particle optics (32 atoms, 250 k-points, 272 bands, k·p interpolation between the k-points, spin-polarised): 4.2 min on 16 vCPUs (AMD EPYC).", "r²SCAN single point with independent-particle optics (32 atoms, 250 k-points, 1 k-point for the optics, 57 empty bands, spin-polarised): 97 s on 16 vCPUs (AMD EPYC).", "Together these used 1.8 vCPU-hours."]}}